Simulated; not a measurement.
{"material": "Rh₃Te₂ on O-terminated diamond(001)", "family": "contacts to diamond", "design": {"semiconductor": "diamond", "face": "(001)", "contact": "Rh3Te2", "termination": "O"}, "name": "Rh₃Te₂ on O-terminated diamond(001)", "semiconductor": "diamond", "semiconductor_face": "(001)", "contact": "Rh3Te2", "contact_structure": "relaxed from COD 2310516", "contact_space_group": "Cmcm", "spin": "none, so any magnetic order is left out", "terminating_element": "O", "segregated_element": null, "method": "Periodic cells of alternating semiconductor and contact, each with two interfaces and its own orientation of the contact, which takes the strain. The learned potential PET-MAD chose each cell's endings and arrangement. Our DFT code then relaxed all but the semiconductor's middle in r²SCAN (PAW, 480 eV). A barrier joins r²SCAN's Fermi level to the bulk's HSE06 band edges through the electrostatic potential in that middle, with spin–orbit coupling in the valence edge. It and the interface energy are means of the cell's two interfaces. The interface energy is against the bulk semiconductor and the strained contact, whose strain energy is the learned potential's, at the chemical potentials given, which are in the middle of any range that is left free, and against the pure element for any added atoms. That with no reservoir has each cell at the potentials that favour it least, of those that the two crystals allow. A relaxation has settled once its forces are under 0.12 eV/Å and the next step promises under 0.03 eV, or once they are under 0.35 eV/Å and two steps have gained under 0.03 eV.", "check_against_measurements": {"summary": "This method failed its comparison with measurements on such contacts. Against published hole barriers of 38 contacts on bare or terminated diamond, it was 0.62 eV off (root mean square), and 0.31 eV too high on average. The difference between two contacts or terminations was 0.66 eV off, which ties with the 0.67 eV of predicting none. Compounds and interface energies are unchecked. That comparison came before terminated faces were made to keep their order, and a rerun of most of those cases was no better. The calculated gap is 5.30 eV, against a measured 5.47 (as quoted by Baumann and Nemanich, Journal of Applied Physics 83, 2072, 1998). So these values are this method's, and aren't known to be a real contact's.", "properties": {}}, "notes": ["with one cell, the barrier is that of the arrangement found, and another search could give a different one", "the interface energy includes the added atoms' binding, against their own gas or crystal, so it can be negative", "every interface is clean and at 0 K; the search lets the outer 3 to 4 Å of each crystal mix, which for a reactive metal can take up most or all of the contact, as that may be only 11 Å thick", "the search is short and can miss the lowest arrangement, and the barriers have no image lowering or band bending", "the k-mesh is shifted to leave out the zone's centre, so states at a band's very edge aren't sampled; a negative barrier means that the Fermi level lies in the band, and its size is rough", "VASP supplied the band edges' small steps from the k-mesh to the true extrema, and the spin–orbit shift", "each face has one terminating atom for each of its outer atoms, and the search favoured arrangements that keep that layer on it under the contact"], "electron_barrier_eV": 2.85, "hole_barrier_eV": 2.45, "hse06_band_gap_eV": 5.3, "interface_energy_J_per_m2": -1.56, "interface_energy_with_no_reservoir_J_per_m2": -1.36, "values_are": "means over the cells", "cells_without_a_result": 0, "barrier_standard_error_eV": 0.52, "barrier_standard_error_is": "from the 0.52 eV by which such a contact's cells usually scatter", "chemical_potentials_against_the_elements_eV": {"C": 0.0, "Rh": -0.23, "Te": -0.35}, "cells": [{"contact_face": "(010)", "contact_strains_percent": [1.8, -2.6], "area_angstrom2": 57.1, "formula": "C180O18Rh24Te20", "electron_barrier_eV": 2.85, "hole_barrier_eV": 2.45, "interface_energy_J_per_m2": -1.56, "k_mesh": [4, 4, 1], "largest_force_eV_per_angstrom": 0.285, "relaxation_settled": true, "thickest_mixed_layer_angstrom": 0.0, "contact_atoms": 44, "contact_atoms_over_3.6_angstrom_from_the_semiconductors": 44, "structure_from_the_learned_potential": {"lattice_angstrom": [[7.553, 0.0, 0.0], [0.0, 7.553, 0.0], [-1.211, -2.559, 37.83]], "species": ["Te", "Te", "Te", "Te", "Rh", "Rh", "Rh", "Rh", "Rh", "Rh", "Te", "Te", "Te", "Te", "O", "O", "O", "O", "O", "O", "O", "O", "O", "C", "C", "C", "C", "C", "C", "C", "C", "C", "C", "C", "C", "C", "C", "C", "C", "C", "C", "C", "C", "C", "C", "C", "C", "C", "C", "C", "C", "C", "C", "C", "C", "C", "C", "C", "C", "C", "C", "C", "C", "C", "C", "C", "C", "C", "C", "C", "C", "C", "C", "C", "C", "C", "C", "C", "C", "C", "C", "C", "C", "C", "C", "C", "C", "C", "C", "C", "C", "C", "C", "C", "C", "C", "C", "C", "C", "C", "C", "C", "C", "C", "C", "C", "C", "C", "C", "C", "C", "C", "C", "C", "C", "C", "C", "C", "C", "C", "C", "C", "C", "C", "C", "C", "C", "C", "C", "C", "C", "C", "C", "C", "C", "C", "C", "C", "C", "C", "C", "C", "C", "C", "C", "C", "C", "C", "C", "C", "C", "C", "C", "C", "C", "C", "C", "C", "C", "C", "C", "C", "C", "C", "C", "C", "C", "C", "C", "C", "C", "C", "C", "C", "C", "C", "C", "C", "C", "C", "C", "C", "C", "C", "C", "C", "C", "C", "C", "C", "C", "C", "C", "C", "C", "C", "C", "C", "C", "C", "C", "C", "C", "O", "O", "O", "O", "O", "O", "O", "O", "O", "Te", "Te", "Te", "Te", "Rh", "Rh", "Rh", "Rh", "Rh", "Rh", "Te", "Te", "Te", "Te", "Rh", "Rh", "Rh", "Rh", "Rh", "Rh", "Te", "Te", "Te", "Te", "Rh", "Rh", "Rh", "Rh", "Rh", "Rh"], "cartesian_positions_angstrom": [[1.854, 6.297, -15.327], [5.632, 6.297, -15.327], [3.743, 2.521, -15.278], [7.52, 2.522, -15.274], [7.519, 4.852, -14.146], [3.743, 4.851, -14.148], [7.519, 0.189, -14.147], [3.743, 0.189, -14.149], [3.744, 2.523, -12.692], [7.526, 2.523, -12.687], [1.858, 4.372, -12.209], [5.631, 0.676, -12.212], [5.629, 4.367, -12.21], [1.861, 0.672, -12.212], [3.778, 2.511, -9.166], [3.771, 5.038, -9.165], [3.783, 7.551, -9.167], [1.301, 3.772, -8.808], [6.239, 6.298, -8.794], [6.254, 3.777, -8.805], [1.303, 6.299, -8.807], [6.256, 1.258, -8.8], [1.32, 1.261, -8.803], [6.284, 5.033, -7.985], [6.293, 2.516, -7.989], [6.288, 7.554, -7.984], [1.274, 5.034, -7.99], [1.28, 2.516, -7.987], [1.272, 7.553, -7.99], [3.782, 2.518, -7.973], [3.774, 5.032, -7.97], [3.78, 7.55, -7.974], [7.554, 5.034, -7.131], [0.012, 2.513, -7.135], [7.559, -0.001, -7.129], [5.043, 5.04, -7.114], [2.511, 5.035, -7.112], [5.051, 2.517, -7.114], [5.049, 0.004, -7.114], [2.516, 2.522, -7.112], [2.509, 7.551, -7.117], [7.559, 1.262, -6.231], [0.001, 6.288, -6.23], [0.002, 3.776, -6.234], [2.517, 3.78, -6.218], [5.031, 3.779, -6.22], [5.034, 6.295, -6.22], [5.033, 1.259, -6.216], [2.52, 6.288, -6.22], [2.521, 1.256, -6.222], [1.257, 1.254, -5.339], [3.773, 3.78, -5.338], [1.257, 3.774, -5.339], [6.3, 1.259, -5.341], [1.258, 6.287, -5.335], [6.294, 6.292, -5.341], [6.294, 3.775, -5.339], [3.779, 1.26, -5.334], [3.779, 6.296, -5.334], [1.258, 2.517, -4.451], [3.778, 7.556, -4.447], [1.252, 5.029, -4.447], [6.302, 5.036, -4.451], [1.253, -0.005, -4.446], [3.773, 2.519, -4.45], [6.295, -0.004, -4.452], [3.779, 5.033, -4.448], [6.298, 2.518, -4.448], [0.0, 0.0, -3.561], [0.0, 2.518, -3.561], [0.0, 5.036, -3.561], [2.518, 0.0, -3.561], [2.518, 2.518, -3.561], [2.518, 5.036, -3.561], [5.036, 0.0, -3.561], [5.036, 2.518, -3.561], [5.036, 5.036, -3.561], [0.0, 1.259, -2.67], [0.0, 3.777, -2.67], [0.0, 6.294, -2.67], [2.518, 1.259, -2.67], [2.518, 3.777, -2.67], [2.518, 6.294, -2.67], [5.036, 1.259, -2.67], [5.036, 3.777, -2.67], [5.036, 6.294, -2.67], [1.259, 6.294, -1.78], [1.259, 1.259, -1.78], [1.259, 3.777, -1.78], [3.777, 6.294, -1.78], [3.777, 1.259, -1.78], [3.777, 3.777, -1.78], [6.294, 6.294, -1.78], [6.294, 1.259, -1.78], [6.294, 3.777, -1.78], [1.259, 7.553, -0.89], [1.259, 2.518, -0.89], [1.259, 5.036, -0.89], [3.777, 7.553, -0.89], [3.777, 2.518, -0.89], [3.777, 5.036, -0.89], [6.294, 7.553, -0.89], [6.294, 2.518, -0.89], [6.294, 5.036, -0.89], [2.518, 5.036, 0.0], [2.518, 0.0, 0.0], [2.518, 2.518, 0.0], [5.036, 5.036, 0.0], [5.036, 0.0, 0.0], [5.036, 2.518, 0.0], [7.553, 5.036, 0.0], [7.553, 0.0, 0.0], [7.553, 2.518, 0.0], [2.518, 6.294, 0.89], [2.518, 1.259, 0.89], [2.518, 3.777, 0.89], [5.036, 6.294, 0.89], [5.036, 1.259, 0.89], [5.036, 3.777, 0.89], [7.553, 6.294, 0.89], [7.553, 1.259, 0.89], [7.553, 3.777, 0.89], [3.777, 3.777, 1.78], [3.777, 6.294, 1.78], [3.777, 1.259, 1.78], [6.294, 3.777, 1.78], [6.294, 6.294, 1.78], [6.294, 1.259, 1.78], [1.259, 3.777, 1.78], [1.259, 6.294, 1.78], [1.259, 1.259, 1.78], [3.777, 5.036, 2.67], [3.777, 7.553, 2.67], [3.777, 2.518, 2.67], [6.294, 5.036, 2.67], [6.294, 7.553, 2.67], [6.294, 2.518, 2.67], [1.259, 5.036, 2.67], [1.259, 7.553, 2.67], [1.259, 2.518, 2.67], [5.036, 2.518, 3.561], [5.036, 5.036, 3.561], [5.036, 0.0, 3.561], [7.553, 2.518, 3.561], [7.553, 5.036, 3.561], [7.553, 0.0, 3.561], [2.518, 2.518, 3.561], [2.518, 5.036, 3.561], [2.518, 0.0, 3.561], [2.514, 1.259, 4.45], [7.553, 3.778, 4.452], [2.521, 3.771, 4.451], [5.029, 6.295, 4.452], [5.026, 1.259, 4.452], [7.545, 1.258, 4.453], [5.032, 3.782, 4.452], [7.554, 6.291, 4.451], [2.516, 6.296, 4.452], [3.773, 6.292, 5.341], [6.287, 1.261, 5.337], [3.767, 1.259, 5.341], [6.293, 3.778, 5.339], [6.292, 6.294, 5.337], [1.256, 1.256, 5.342], [1.261, 3.777, 5.342], [1.258, 6.296, 5.344], [3.774, 3.778, 5.345], [3.768, 7.552, 6.231], [6.289, 2.519, 6.219], [3.769, 5.036, 6.232], [6.293, 0.005, 6.218], [3.775, 2.52, 6.228], [6.293, 5.035, 6.224], [1.263, 2.518, 6.226], [1.258, 5.034, 6.235], [1.26, -0.003, 6.234], [7.549, 0.005, 7.11], [7.549, 2.52, 7.105], [5.041, 7.553, 7.108], [7.545, 5.036, 7.111], [5.034, 5.036, 7.117], [5.039, 2.517, 7.112], [2.514, 2.52, 7.121], [2.51, -0.001, 7.127], [2.514, 5.032, 7.127], [-0.003, 1.264, 8.011], [0.0, 3.781, 8.001], [5.024, 1.26, 8.004], [0.003, 6.298, 8.006], [5.022, 6.302, 8.006], [5.023, 3.775, 8.007], [2.511, 3.778, 8.022], [2.512, 1.259, 8.02], [2.513, 6.292, 8.027], [6.285, 1.26, 8.872], [6.289, 6.298, 8.867], [6.292, 3.761, 8.866], [3.782, 1.259, 8.879], [3.78, 3.777, 8.878], [1.237, 3.776, 8.879], [1.245, 1.255, 8.878], [1.242, 6.293, 8.878], [3.788, 6.292, 8.884], [3.818, 5.032, 9.7], [1.21, -0.002, 9.693], [3.83, 2.519, 9.696], [3.815, 0.0, 9.694], [1.206, 5.038, 9.697], [1.202, 2.515, 9.696], [6.295, 6.281, 10.06], [6.291, 3.75, 10.06], [6.284, 1.236, 10.063], [4.429, 5.59, 13.124], [0.646, 5.593, 13.124], [4.425, 1.894, 13.125], [0.644, 1.89, 13.125], [2.538, 3.741, 13.597], [6.318, 3.741, 13.603], [2.534, 6.071, 15.063], [6.31, 6.071, 15.066], [2.531, 1.407, 15.064], [6.308, 1.407, 15.067], [2.534, 3.74, 16.181], [6.311, 3.74, 16.186], [0.645, -0.036, 16.237], [4.421, -0.036, 16.237], [4.423, 2.311, 17.358], [0.648, 2.311, 17.358], [4.419, 5.17, 17.357], [0.644, 5.17, 17.357], [4.421, -0.034, 18.937], [0.648, -0.034, 18.936], [2.534, 5.628, 19.368], [6.31, 5.631, 19.367], [2.534, 1.855, 19.37], [6.31, 1.853, 19.369], [4.423, 3.743, 19.803], [0.644, 3.743, 19.803], [4.422, 6.084, 21.383], [0.643, 6.084, 21.382], [4.421, 1.393, 21.384], [0.643, 1.393, 21.384]]}, "structure_relaxed_in_r2scan": {"lattice_angstrom": [[7.553, 0.0, 0.0], [0.0, 7.553, 0.0], [-1.218, -2.56, 37.852]], "species": ["Te", "Te", "Te", "Te", "Rh", "Rh", "Rh", "Rh", "Rh", "Rh", "Te", "Te", "Te", "Te", "O", "O", "O", "O", "O", "O", "O", "O", "O", "C", "C", "C", "C", "C", "C", "C", "C", "C", "C", "C", "C", "C", "C", "C", "C", "C", "C", "C", "C", "C", "C", "C", "C", "C", "C", "C", "C", "C", "C", "C", "C", "C", "C", "C", "C", "C", "C", "C", "C", "C", "C", "C", "C", "C", "C", "C", "C", "C", "C", "C", "C", "C", "C", "C", "C", "C", "C", "C", "C", "C", "C", "C", "C", "C", "C", "C", "C", "C", "C", "C", "C", "C", "C", "C", "C", "C", "C", "C", "C", "C", "C", "C", "C", "C", "C", "C", "C", "C", "C", "C", "C", "C", "C", "C", "C", "C", "C", "C", "C", "C", "C", "C", "C", "C", "C", "C", "C", "C", "C", "C", "C", "C", "C", "C", "C", "C", "C", "C", "C", "C", "C", "C", "C", "C", "C", "C", "C", "C", "C", "C", "C", "C", "C", "C", "C", "C", "C", "C", "C", "C", "C", "C", "C", "C", "C", "C", "C", "C", "C", "C", "C", "C", "C", "C", "C", "C", "C", "C", "C", "C", "C", "C", "C", "C", "C", "C", "C", "C", "C", "C", "C", "C", "C", "C", "C", "C", "C", "C", "C", "O", "O", "O", "O", "O", "O", "O", "O", "O", "Te", "Te", "Te", "Te", "Rh", "Rh", "Rh", "Rh", "Rh", "Rh", "Te", "Te", "Te", "Te", "Rh", "Rh", "Rh", "Rh", "Rh", "Rh", "Te", "Te", "Te", "Te", "Rh", "Rh", "Rh", "Rh", "Rh", "Rh"], "cartesian_positions_angstrom": [[1.864, 6.298, -15.332], [5.637, 6.298, -15.332], [3.75, 2.522, -15.301], [7.527, 2.522, -15.308], [7.527, 4.862, -14.214], [3.751, 4.863, -14.208], [7.527, 0.182, -14.214], [3.751, 0.181, -14.208], [3.749, 2.522, -12.73], [7.528, 2.522, -12.737], [1.858, 4.36, -12.276], [5.643, 0.685, -12.276], [5.643, 4.358, -12.276], [1.858, 0.684, -12.276], [3.777, 2.519, -9.195], [3.777, 5.034, -9.194], [3.777, 7.549, -9.195], [1.3, 3.776, -8.798], [6.256, 6.299, -8.81], [6.254, 3.775, -8.797], [1.303, 6.298, -8.805], [6.253, 1.256, -8.815], [1.297, 1.256, -8.809], [6.285, 5.042, -7.997], [6.284, 2.51, -7.997], [6.285, 7.555, -7.996], [1.268, 5.04, -7.995], [1.265, 2.513, -7.995], [1.267, 7.554, -7.993], [3.776, 2.518, -7.999], [3.778, 5.031, -7.998], [3.776, 7.551, -7.999], [7.553, 5.034, -7.136], [-0.002, 2.52, -7.135], [7.552, -0.002, -7.134], [5.042, 5.036, -7.125], [2.513, 5.036, -7.124], [5.041, 2.52, -7.126], [5.041, 0.001, -7.124], [2.51, 2.517, -7.126], [2.513, 7.554, -7.124], [7.553, 1.259, -6.24], [0.0, 6.292, -6.238], [0.002, 3.777, -6.235], [2.519, 3.776, -6.23], [5.033, 3.778, -6.229], [5.036, 6.295, -6.229], [5.035, 1.261, -6.23], [2.518, 6.295, -6.229], [2.517, 1.259, -6.228], [1.257, 1.259, -5.342], [3.776, 3.778, -5.34], [1.261, 3.775, -5.342], [6.295, 1.259, -5.344], [1.258, 6.295, -5.342], [6.296, 6.294, -5.342], [6.294, 3.776, -5.344], [3.777, 1.259, -5.342], [3.777, 6.295, -5.342], [1.257, 2.517, -4.45], [3.776, 7.554, -4.451], [1.258, 5.035, -4.452], [6.296, 5.034, -4.452], [1.257, 0.0, -4.451], [3.777, 2.518, -4.45], [6.297, 0.001, -4.451], [3.776, 5.038, -4.45], [6.296, 2.518, -4.451], [0.0, 0.0, -3.561], [0.0, 2.518, -3.561], [0.0, 5.036, -3.561], [2.518, 0.0, -3.561], [2.518, 2.518, -3.561], [2.518, 5.036, -3.561], [5.036, 0.0, -3.561], [5.036, 2.518, -3.561], [5.036, 5.036, -3.561], [0.0, 1.259, -2.67], [0.0, 3.777, -2.67], [0.0, 6.294, -2.67], [2.518, 1.259, -2.67], [2.518, 3.777, -2.67], [2.518, 6.294, -2.67], [5.036, 1.259, -2.67], [5.036, 3.777, -2.67], [5.036, 6.294, -2.67], [1.259, 6.294, -1.78], [1.259, 1.259, -1.78], [1.259, 3.777, -1.78], [3.777, 6.294, -1.78], [3.777, 1.259, -1.78], [3.777, 3.777, -1.78], [6.294, 6.294, -1.78], [6.294, 1.259, -1.78], [6.294, 3.777, -1.78], [1.259, 7.553, -0.89], [1.259, 2.518, -0.89], [1.259, 5.036, -0.89], [3.777, 7.553, -0.89], [3.777, 2.518, -0.89], [3.777, 5.036, -0.89], [6.294, 7.553, -0.89], [6.294, 2.518, -0.89], [6.294, 5.036, -0.89], [2.518, 5.036, 0.0], [2.518, 0.0, 0.0], [2.518, 2.518, 0.0], [5.036, 5.036, 0.0], [5.036, 0.0, 0.0], [5.036, 2.518, 0.0], [7.553, 5.036, 0.0], [7.553, 0.0, 0.0], [7.553, 2.518, 0.0], [2.518, 6.294, 0.89], [2.518, 1.259, 0.89], [2.518, 3.777, 0.89], [5.036, 6.294, 0.89], [5.036, 1.259, 0.89], [5.036, 3.777, 0.89], [7.553, 6.294, 0.89], [7.553, 1.259, 0.89], [7.553, 3.777, 0.89], [3.777, 3.777, 1.78], [3.777, 6.294, 1.78], [3.777, 1.259, 1.78], [6.294, 3.777, 1.78], [6.294, 6.294, 1.78], [6.294, 1.259, 1.78], [1.259, 3.777, 1.78], [1.259, 6.294, 1.78], [1.259, 1.259, 1.78], [3.777, 5.036, 2.67], [3.777, 7.553, 2.67], [3.777, 2.518, 2.67], [6.294, 5.036, 2.67], [6.294, 7.553, 2.67], [6.294, 2.518, 2.67], [1.259, 5.036, 2.67], [1.259, 7.553, 2.67], [1.259, 2.518, 2.67], [5.036, 2.518, 3.561], [5.036, 5.036, 3.561], [5.036, 0.0, 3.561], [7.553, 2.518, 3.561], [7.553, 5.036, 3.561], [7.553, 0.0, 3.561], [2.518, 2.518, 3.561], [2.518, 5.036, 3.561], [2.518, 0.0, 3.561], [2.519, 1.259, 4.451], [7.554, 3.776, 4.451], [2.518, 3.777, 4.451], [5.035, 6.294, 4.451], [5.038, 1.259, 4.451], [7.556, 1.259, 4.451], [5.036, 3.777, 4.45], [7.556, 6.295, 4.451], [2.519, 6.294, 4.451], [3.775, 6.295, 5.342], [6.297, 1.259, 5.341], [3.778, 1.257, 5.34], [6.295, 3.778, 5.34], [6.296, 6.294, 5.338], [1.261, 1.26, 5.342], [1.261, 3.776, 5.341], [1.262, 6.294, 5.342], [3.777, 3.775, 5.341], [3.776, 7.553, 6.233], [6.297, 2.518, 6.232], [3.773, 5.035, 6.231], [6.294, -0.001, 6.231], [3.777, 2.516, 6.231], [6.296, 5.037, 6.231], [1.263, 2.518, 6.233], [1.262, 5.035, 6.233], [1.261, 0.0, 6.232], [7.554, 0.001, 7.117], [7.556, 2.519, 7.119], [5.036, 7.552, 7.12], [7.555, 5.036, 7.119], [5.035, 5.034, 7.116], [5.037, 2.517, 7.118], [2.521, 2.518, 7.129], [2.519, -0.002, 7.128], [2.518, 5.037, 7.13], [0.008, 1.259, 8.014], [0.008, 3.778, 8.015], [5.029, 1.258, 8.015], [0.008, 6.296, 8.014], [5.029, 6.292, 8.014], [5.032, 3.777, 8.013], [2.521, 3.777, 8.025], [2.518, 1.258, 8.025], [2.519, 6.295, 8.028], [6.295, 1.257, 8.886], [6.295, 6.294, 8.886], [6.296, 3.775, 8.889], [3.785, 1.258, 8.888], [3.789, 3.776, 8.885], [1.253, 3.78, 8.885], [1.251, 1.26, 8.886], [1.251, 6.292, 8.888], [3.787, 6.293, 8.888], [3.824, 5.033, 9.699], [1.214, -0.0, 9.693], [3.82, 2.519, 9.699], [3.825, -0.001, 9.697], [1.217, 5.035, 9.703], [1.215, 2.521, 9.695], [6.294, 6.298, 10.083], [6.296, 3.78, 10.086], [6.295, 1.255, 10.082], [4.416, 5.575, 13.164], [0.648, 5.576, 13.164], [4.416, 1.902, 13.164], [0.648, 1.901, 13.164], [2.532, 3.739, 13.626], [6.309, 3.738, 13.618], [2.532, 6.079, 15.101], [6.309, 6.08, 15.096], [2.532, 1.398, 15.102], [6.309, 1.397, 15.096], [2.532, 3.739, 16.196], [6.309, 3.738, 16.189], [0.642, -0.038, 16.22], [4.422, -0.038, 16.22], [4.421, 2.324, 17.41], [0.643, 2.324, 17.41], [4.421, 5.154, 17.41], [0.643, 5.154, 17.41], [4.426, -0.038, 18.921], [0.639, -0.038, 18.921], [2.532, 5.631, 19.37], [6.309, 5.623, 19.37], [2.532, 1.846, 19.37], [6.309, 1.854, 19.37], [4.416, 3.739, 19.819], [0.65, 3.739, 19.819], [4.42, 6.1, 21.33], [0.644, 6.1, 21.33], [4.42, 1.378, 21.33], [0.644, 1.378, 21.33]]}}], "notes_on_the_results": {"notes": ["the search could add or remove atoms at the chemical potentials given, as if from a reservoir, and the interface energy includes what that gained; had the two crystals been their only source, with pure elements left over, the same cells would give −1.36 J/m², or less if those elements reacted in turn"]}, "run_times": ["structure search with the learned potential PET-MAD (242 atoms): 1,270 s on 16 vCPUs (Intel Xeon).", "r²SCAN relaxation in our DFT code (242 atoms): 553 s on 16 vCPUs (Intel Xeon).", "r²SCAN single point in our DFT code (242 atoms): 1,941 s on 16 vCPUs (Intel Xeon)."]}